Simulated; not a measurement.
{"material": "Nb₃Ga₂ on Ga₂AsSb(110)", "family": "metallic compounds on III–V and II–VI semiconductors", "design": {"semiconductor": "Ga2AsSb", "face": "(110)", "contact": "Nb3Ga2"}, "name": "Nb₃Ga₂ on Ga₂AsSb(110)", "semiconductor": "Ga2AsSb", "semiconductor_face": "(110)", "contact": "Nb3Ga2", "contact_structure": "relaxed from COD 1523839", "contact_space_group": "P4/mbm", "spin": "none, so any magnetic order is left out", "terminating_element": null, "segregated_element": null, "method": "Periodic cells of alternating semiconductor and contact, each with two interfaces and its own orientation of the contact, which takes the strain. The learned potential PET-MAD chose each cell's endings and arrangement. Our DFT code then relaxed all but the semiconductor's middle in r²SCAN (PAW, 480 eV). A barrier joins r²SCAN's Fermi level to the bulk's HSE06 band edges through the electrostatic potential in that middle, with spin–orbit coupling in the valence edge. It and the interface energy are means of the cell's two interfaces. The interface energy is against the bulk semiconductor and the strained contact, whose strain energy is the learned potential's, at the chemical potentials given, which are in the middle of any range that is left free, and against the pure element for any added atoms. That with no reservoir has each cell at the potentials that favour it least, of those that the two crystals allow with the difference between the two mixed elements held as given. A relaxation has settled once its forces are under 0.12 eV/Å and the next step promises under 0.03 eV, or once they are under 0.35 eV/Å and two steps have gained under 0.03 eV.", "check_against_measurements": {"summary": "This method failed its comparison with measurements on such contacts. Against 47 published barriers of cleanly laid contacts on III–V crystals, nearly all pure metals and two on an antimony-covered face, it was 0.30 eV off (root mean square), and 0.19 eV too low on average. The difference between two contacts on one crystal was 0.22 eV off, which is worse than the 0.17 eV of predicting none, though the difference between two semiconductors under one metal did beat that. These compounds, the ordered alloys and interface energies are unchecked. So these values are this method's, and aren't known to be a real contact's.", "properties": {}}, "notes": ["arsenic's chemical potential is against its layers as r²SCAN relaxed them, which lie much further apart than in grey arsenic", "every interface is clean and at 0 K; the search lets the outer 3 to 4 Å of each crystal mix, which for a reactive metal can take up most or all of the contact, as that may be only 11 Å thick", "the search is short and can miss the lowest arrangement, and the barriers have no image lowering or band bending", "the k-mesh is shifted to leave out the zone's centre, so states at a band's very edge aren't sampled; a negative barrier means that the Fermi level lies in the band, and its size is rough", "VASP supplied the band edges' small steps from the k-mesh to the true extrema, and the spin–orbit shift", "the two mixed elements' chemical potentials differ as the energies of formation of GaAs and GaSb do, or as nearly as the contact allows", "Ga₂AsSb is an ordered crystal, which stands for the alloy with equal parts", "a parent compound's calculated gap is 0.2 to 0.4 eV too narrow, so this crystal's is probably narrower than the real alloy's"], "caution": "Some of these results are doubtful; see the notes after them.", "electron_barrier_eV": 0.07, "hole_barrier_eV": 0.34, "hse06_band_gap_eV": 0.41, "interface_energy_J_per_m2": 1.05, "interface_energy_with_no_reservoir_J_per_m2": 1.09, "values_are": "means over the cells", "cells_without_a_result": 0, "barrier_standard_error_eV": 0.08, "barrier_standard_error_is": "from the 0.14 eV by which such a contact's cells usually scatter", "chemical_potentials_against_the_elements_eV": {"Ga": -0.2, "As": -0.63, "Sb": -0.2, "Nb": -0.62}, "cells": [{"contact_face": "(110)", "contact_strains_percent": [4.7, 3.0], "area_angstrom2": 74.0, "formula": "As18Ga67Nb40Sb21", "electron_barrier_eV": -0.03, "hole_barrier_eV": 0.45, "interface_energy_J_per_m2": 0.83, "k_mesh": [4, 4, 1], "largest_force_eV_per_angstrom": 0.073, "relaxation_settled": true, "thickest_mixed_layer_angstrom": 0.0, "contact_atoms": 70, "contact_atoms_over_3.6_angstrom_from_the_semiconductors": 49, "structure_from_the_learned_potential": {"lattice_angstrom": [[4.176, 5.905, 0.0], [-8.351, 5.905, 0.0], [-2.111, -0.01, 43.488]], "species": ["Nb", "Nb", "Ga", "Ga", "Nb", "Nb", "Nb", "Nb", "Ga", "Ga", "Ga", "Ga", "Sb", "Ga", "Sb", "Ga", "Ga", "Sb", "As", "Ga", "As", "As", "Ga", "Ga", "Ga", "Ga", "Ga", "Sb", "Sb", "Sb", "As", "Ga", "As", "Ga", "As", "Ga", "Ga", "Sb", "Ga", "Sb", "Ga", "Sb", "As", "Ga", "As", "Ga", "As", "Ga", "Ga", "Sb", "Ga", "Sb", "Ga", "Sb", "As", "Ga", "As", "Ga", "As", "Ga", "Ga", "Sb", "Ga", "Sb", "Ga", "Sb", "As", "As", "As", "Ga", "Ga", "Ga", "Ga", "Ga", "Ga", "Sb", "Sb", "Sb", "Ga", "As", "As", "Ga", "As", "Ga", "Sb", "Ga", "Ga", "Sb", "Ga", "Sb", "Ga", "Ga", "Ga", "Ga", "Nb", "Nb", "Nb", "Nb", "Ga", "Ga", "Nb", "Nb", "Nb", "Nb", "Nb", "Nb", "Nb", "Nb", "Ga", "Ga", "Ga", "Ga", "Ga", "Ga", "Nb", "Nb", "Nb", "Nb", "Ga", "Ga", "Nb", "Nb", "Nb", "Nb", "Nb", "Nb", "Nb", "Nb", "Ga", "Ga", "Ga", "Ga", "Ga", "Ga", "Nb", "Nb", "Nb", "Nb", "Ga", "Ga", "Nb", "Nb", "Nb", "Nb", "Nb", "Nb"], "cartesian_positions_angstrom": [[-0.965, 1.111, -15.174], [1.151, 4.077, -15.19], [-1.99, 8.52, -14.854], [-4.134, 5.503, -14.732], [-4.464, 8.005, -13.809], [-3.676, 2.995, -13.752], [-6.67, 5.115, -13.742], [-1.677, 6.042, -13.701], [1.154, 1.934, -13.624], [-5.153, 10.614, -13.55], [1.023, 6.204, -13.489], [-0.944, 3.43, -13.495], [-2.006, 8.504, -12.119], [-3.804, 5.275, -12.044], [-1.874, 1.775, -11.563], [-4.101, 11.659, -11.461], [-0.724, 5.404, -11.422], [-5.833, 7.149, -11.409], [-4.122, 4.554, -9.46], [-2.027, 9.066, -9.492], [-4.174, 10.365, -9.34], [-0.016, 4.376, -9.325], [-6.224, 8.947, -9.387], [-2.178, 3.086, -9.265], [-4.146, 5.814, -7.318], [-0.025, 5.821, -7.272], [-4.171, 11.704, -7.268], [-2.081, 7.431, -7.398], [-6.26, 7.369, -7.295], [2.083, 7.341, -7.273], [-4.176, 4.429, -5.22], [-2.088, 8.96, -5.22], [-4.176, 10.334, -5.22], [2.088, 3.055, -5.22], [0.0, 4.429, -5.22], [-2.088, 3.055, -5.22], [-4.176, 5.803, -3.132], [-2.088, 7.381, -3.132], [-4.176, 11.708, -3.132], [-6.264, 7.381, -3.132], [0.0, 5.803, -3.132], [2.088, 7.381, -3.132], [-4.176, 4.429, -1.044], [-2.088, 8.96, -1.044], [-4.176, 10.334, -1.044], [2.088, 3.055, -1.044], [0.0, 4.429, -1.044], [-2.088, 3.055, -1.044], [-4.176, 5.803, 1.044], [-2.088, 7.381, 1.044], [-4.176, 11.708, 1.044], [-6.264, 7.381, 1.044], [0.0, 5.803, 1.044], [2.088, 7.381, 1.044], [-4.176, 4.429, 3.132], [-2.088, 8.96, 3.132], [-4.176, 10.334, 3.132], [2.088, 3.055, 3.132], [0.0, 4.429, 3.132], [-2.088, 3.055, 3.132], [-4.176, 5.803, 5.22], [-2.088, 7.381, 5.22], [-4.176, 11.708, 5.22], [-6.264, 7.381, 5.22], [0.0, 5.803, 5.22], [2.088, 7.381, 5.22], [-4.17, 4.4, 7.279], [-4.193, 10.322, 7.294], [0.002, 4.445, 7.326], [-2.095, 8.961, 7.295], [-6.282, 8.963, 7.292], [-2.069, 3.034, 7.343], [-4.183, 5.781, 9.324], [-4.204, 11.708, 9.354], [0.016, 5.819, 9.422], [-6.277, 7.331, 9.344], [-2.102, 7.362, 9.369], [2.095, 7.413, 9.511], [1.991, 3.074, 11.338], [-4.19, 4.449, 11.41], [-4.196, 10.262, 11.41], [-2.057, 8.926, 11.466], [0.047, 4.542, 11.554], [-2.04, 3.163, 11.583], [-1.682, 7.129, 13.492], [3.439, 5.383, 13.507], [-4.13, 5.738, 13.531], [-6.076, 7.664, 13.633], [0.356, 5.262, 14.13], [-2.032, 2.584, 14.202], [-7.352, 6.199, 15.575], [-5.151, 9.318, 15.578], [-5.171, 4.704, 15.634], [-3.049, 7.82, 15.71], [2.48, 6.029, 15.782], [-2.516, 5.103, 15.824], [0.475, 2.985, 15.839], [-0.314, 7.997, 15.895], [0.02, 5.494, 16.813], [-2.013, 2.602, 16.94], [-3.046, 9.971, 17.264], [-5.163, 7.005, 17.264], [2.127, 4.039, 17.991], [0.072, 1.114, 17.993], [-4.089, 4.067, 18.029], [-1.997, 6.986, 18.041], [1.094, 6.973, 18.781], [-0.96, 4.064, 18.814], [-4.11, 8.474, 19.171], [-6.189, 5.54, 19.185], [1.127, 4.783, 20.411], [-0.976, 1.822, 20.395], [-0.969, 6.268, 20.434], [-3.062, 3.297, 20.412], [-4.538, 10.995, 20.405], [-6.636, 8.05, 20.416], [-1.582, 8.908, 20.416], [-3.66, 5.948, 20.421], [-4.105, 8.477, 21.605], [-6.194, 5.522, 21.614], [1.124, 6.996, 22.05], [-0.97, 4.037, 22.043], [2.164, 4.045, 22.784], [0.07, 1.098, 22.775], [-2.02, 7.004, 22.795], [-4.101, 4.047, 22.786], [-3.057, 9.943, 23.528], [-5.14, 6.997, 23.521], [0.069, 5.522, 23.958], [-2.017, 2.572, 23.967], [-3.065, 7.727, 25.177], [-5.136, 4.784, 25.162], [-5.15, 9.202, 25.16], [-7.233, 6.268, 25.139], [-0.373, 8.051, 25.158], [-2.449, 5.088, 25.17], [2.604, 5.947, 25.154], [0.504, 3.004, 25.161], [0.077, 5.544, 26.387], [-2.026, 2.564, 26.401], [-3.048, 9.967, 26.758], [-5.17, 6.974, 26.791], [-2.014, 7.021, 27.582], [-4.135, 4.039, 27.581], [2.175, 4.069, 27.541], [0.089, 1.082, 27.531]]}, "structure_relaxed_in_r2scan": {"lattice_angstrom": [[4.176, 5.905, 0.0], [-8.351, 5.905, 0.0], [-2.103, -0.018, 43.458]], "species": ["Nb", "Nb", "Ga", "Ga", "Nb", "Nb", "Nb", "Nb", "Ga", "Ga", "Ga", "Ga", "Sb", "Ga", "Sb", "Ga", "Ga", "Sb", "As", "Ga", "As", "As", "Ga", "Ga", "Ga", "Ga", "Ga", "Sb", "Sb", "Sb", "As", "Ga", "As", "Ga", "As", "Ga", "Ga", "Sb", "Ga", "Sb", "Ga", "Sb", "As", "Ga", "As", "Ga", "As", "Ga", "Ga", "Sb", "Ga", "Sb", "Ga", "Sb", "As", "Ga", "As", "Ga", "As", "Ga", "Ga", "Sb", "Ga", "Sb", "Ga", "Sb", "As", "As", "As", "Ga", "Ga", "Ga", "Ga", "Ga", "Ga", "Sb", "Sb", "Sb", "Ga", "As", "As", "Ga", "As", "Ga", "Sb", "Ga", "Ga", "Sb", "Ga", "Sb", "Ga", "Ga", "Ga", "Ga", "Nb", "Nb", "Nb", "Nb", "Ga", "Ga", "Nb", "Nb", "Nb", "Nb", "Nb", "Nb", "Nb", "Nb", "Ga", "Ga", "Ga", "Ga", "Ga", "Ga", "Nb", "Nb", "Nb", "Nb", "Ga", "Ga", "Nb", "Nb", "Nb", "Nb", "Nb", "Nb", "Nb", "Nb", "Ga", "Ga", "Ga", "Ga", "Ga", "Ga", "Nb", "Nb", "Nb", "Nb", "Ga", "Ga", "Nb", "Nb", "Nb", "Nb", "Nb", "Nb"], "cartesian_positions_angstrom": [[-0.975, 1.12, -15.222], [1.15, 4.078, -15.131], [-2.007, 8.512, -14.839], [-4.115, 5.524, -14.711], [-4.478, 8.031, -13.772], [-3.702, 2.998, -13.744], [-6.643, 5.111, -13.701], [-1.661, 6.042, -13.655], [1.133, 1.93, -13.598], [-5.154, 10.68, -13.555], [1.035, 6.212, -13.474], [-0.964, 3.398, -13.477], [-1.991, 8.487, -12.124], [-3.796, 5.224, -12.05], [-1.909, 1.776, -11.536], [-4.134, 11.685, -11.443], [-0.704, 5.401, -11.408], [-5.865, 7.08, -11.385], [-4.118, 4.561, -9.465], [-2.033, 9.084, -9.503], [-4.19, 10.359, -9.335], [-0.01, 4.371, -9.308], [-6.234, 8.935, -9.398], [-2.173, 3.084, -9.265], [-4.145, 5.82, -7.321], [-0.024, 5.819, -7.272], [-4.172, 11.707, -7.273], [-2.078, 7.44, -7.402], [-6.254, 7.372, -7.298], [2.082, 7.344, -7.264], [-4.176, 4.429, -5.22], [-2.088, 8.96, -5.22], [-4.176, 10.334, -5.22], [2.088, 3.055, -5.22], [0.0, 4.429, -5.22], [-2.088, 3.055, -5.22], [-4.176, 5.803, -3.132], [-2.088, 7.381, -3.132], [-4.176, 11.708, -3.132], [-6.264, 7.381, -3.132], [0.0, 5.803, -3.132], [2.088, 7.381, -3.132], [-4.176, 4.429, -1.044], [-2.088, 8.96, -1.044], [-4.176, 10.334, -1.044], [2.088, 3.055, -1.044], [0.0, 4.429, -1.044], [-2.088, 3.055, -1.044], [-4.176, 5.803, 1.044], [-2.088, 7.381, 1.044], [-4.176, 11.708, 1.044], [-6.264, 7.381, 1.044], [0.0, 5.803, 1.044], [2.088, 7.381, 1.044], [-4.176, 4.429, 3.132], [-2.088, 8.96, 3.132], [-4.176, 10.334, 3.132], [2.088, 3.055, 3.132], [0.0, 4.429, 3.132], [-2.088, 3.055, 3.132], [-4.176, 5.803, 5.22], [-2.088, 7.381, 5.22], [-4.176, 11.708, 5.22], [-6.264, 7.381, 5.22], [0.0, 5.803, 5.22], [2.088, 7.381, 5.22], [-4.168, 4.404, 7.281], [-4.194, 10.325, 7.288], [0.003, 4.453, 7.328], [-2.098, 8.961, 7.307], [-6.287, 8.964, 7.296], [-2.069, 3.033, 7.355], [-4.182, 5.782, 9.335], [-4.198, 11.704, 9.353], [0.021, 5.827, 9.431], [-6.275, 7.337, 9.337], [-2.094, 7.368, 9.383], [2.101, 7.422, 9.521], [1.994, 3.066, 11.35], [-4.2, 4.447, 11.416], [-4.194, 10.261, 11.396], [-2.067, 8.923, 11.489], [0.05, 4.548, 11.561], [-2.043, 3.178, 11.604], [-1.701, 7.066, 13.477], [3.455, 5.39, 13.496], [-4.15, 5.768, 13.531], [-6.101, 7.67, 13.629], [0.368, 5.209, 14.143], [-2.005, 2.569, 14.219], [-7.332, 6.196, 15.567], [-5.154, 9.29, 15.569], [-5.168, 4.764, 15.65], [-3.06, 7.819, 15.69], [2.5, 6.027, 15.747], [-2.482, 5.095, 15.794], [0.458, 2.983, 15.837], [-0.319, 8.018, 15.865], [0.045, 5.51, 16.804], [-2.023, 2.591, 16.934], [-3.04, 9.967, 17.225], [-5.169, 7.012, 17.315], [2.112, 4.035, 18.004], [0.077, 1.127, 17.991], [-4.081, 4.06, 18.024], [-1.99, 6.991, 18.025], [1.107, 6.978, 18.782], [-0.958, 4.061, 18.792], [-4.09, 8.507, 19.173], [-6.211, 5.509, 19.186], [1.128, 4.773, 20.41], [-0.957, 1.83, 20.394], [-0.983, 6.265, 20.419], [-3.063, 3.316, 20.407], [-4.546, 11.006, 20.414], [-6.622, 8.042, 20.4], [-1.576, 8.905, 20.418], [-3.684, 5.96, 20.391], [-4.109, 8.479, 21.602], [-6.192, 5.529, 21.612], [1.125, 6.999, 22.026], [-0.968, 4.042, 22.036], [2.16, 4.05, 22.778], [0.07, 1.098, 22.768], [-2.017, 7.004, 22.787], [-4.104, 4.049, 22.777], [-3.056, 9.947, 23.519], [-5.138, 6.998, 23.529], [0.072, 5.529, 23.943], [-2.021, 2.573, 23.952], [-3.044, 7.735, 25.16], [-5.136, 4.772, 25.144], [-5.15, 9.221, 25.148], [-7.247, 6.264, 25.135], [-0.359, 8.042, 25.155], [-2.458, 5.1, 25.141], [2.58, 5.959, 25.164], [0.513, 2.999, 25.137], [0.052, 5.507, 26.368], [-2.002, 2.601, 26.38], [-3.046, 9.965, 26.761], [-5.156, 6.977, 26.771], [-2.011, 7.031, 27.563], [-4.15, 4.033, 27.549], [2.183, 4.057, 27.529], [0.098, 1.084, 27.528]]}}, {"contact_face": "(110)", "contact_strains_percent": [-1.2, -2.9], "area_angstrom2": 98.6, "formula": "As21Ga80Nb45Sb24", "electron_barrier_eV": 0.1, "hole_barrier_eV": 0.31, "interface_energy_J_per_m2": 1.17, "rough_electron_barriers_at_the_semiconductors_upper_and_lower_faces_from_the_field_in_its_middle_eV": [0.22, -0.01], "k_mesh": [4, 4, 1], "largest_force_eV_per_angstrom": 0.103, "relaxation_settled": true, "thickest_mixed_layer_angstrom": 0.0, "contact_atoms": 78, "contact_atoms_over_3.6_angstrom_from_the_semiconductors": 48, "structure_from_the_learned_potential": {"lattice_angstrom": [[8.351, 5.905, 0.0], [-8.351, 5.905, 0.0], [2.15, -2.902, 37.138]], "species": ["Nb", "Nb", "Nb", "Nb", "Nb", "Nb", "Nb", "Nb", "Nb", "Nb", "Nb", "Nb", "Ga", "Ga", "Ga", "Nb", "Nb", "Nb", "Nb", "Nb", "Ga", "Nb", "Ga", "Ga", "Ga", "Ga", "Ga", "Ga", "Sb", "Ga", "Sb", "Ga", "Sb", "Ga", "Sb", "As", "As", "As", "Ga", "As", "Ga", "Ga", "Ga", "Ga", "Ga", "Ga", "Ga", "Sb", "Sb", "Sb", "Sb", "As", "Ga", "As", "Ga", "As", "Ga", "As", "Ga", "Ga", "Sb", "Ga", "Sb", "Ga", "Sb", "Ga", "Sb", "As", "Ga", "As", "Ga", "As", "Ga", "As", "Ga", "Ga", "Sb", "Ga", "Sb", "Ga", "Sb", "Ga", "Sb", "As", "Ga", "As", "Ga", "As", "Ga", "As", "Ga", "Ga", "Sb", "Ga", "Sb", "Ga", "Sb", "Ga", "Sb", "As", "As", "As", "As", "Ga", "Ga", "Ga", "Ga", "Ga", "Sb", "Ga", "Sb", "Ga", "Sb", "Ga", "Sb", "Ga", "As", "Ga", "Ga", "Nb", "Nb", "Nb", "Ga", "Ga", "Ga", "Ga", "Ga", "Nb", "Ga", "Nb", "Ga", "Ga", "Ga", "Nb", "Nb", "Nb", "Nb", "Ga", "Ga", "Ga", "Nb", "Nb", "Nb", "Nb", "Nb", "Nb", "Nb", "Nb", "Nb", "Nb", "Nb", "Nb", "Ga", "Ga", "Ga", "Ga", "Ga", "Ga", "Nb", "Nb", "Nb", "Ga", "Ga", "Ga", "Nb", "Nb", "Nb", "Ga", "Ga", "Ga"], "cartesian_positions_angstrom": [[0.425, 8.481, -16.977], [3.227, 6.503, -16.964], [-2.339, 10.424, -16.961], [0.421, 11.409, -16.234], [-2.338, 7.499, -16.236], [6.0, 7.477, -16.215], [0.434, 5.522, -16.201], [3.208, 3.547, -16.184], [3.225, 9.476, -16.176], [-2.354, 4.516, -15.498], [-5.143, 6.501, -15.502], [0.445, 2.587, -15.487], [1.812, 7.512, -15.025], [4.622, 5.507, -14.992], [-0.935, 9.436, -14.936], [-3.276, 9.049, -13.957], [1.398, 9.842, -13.928], [6.944, 5.865, -13.894], [2.292, 5.258, -13.864], [-0.49, 7.115, -13.829], [-3.074, 6.43, -13.822], [4.134, 7.755, -13.807], [-7.226, 6.55, -13.788], [-1.669, 2.61, -13.756], [-0.216, 4.506, -13.691], [-4.41, 4.459, -13.521], [2.517, 2.631, -13.556], [4.5, 5.128, -12.236], [1.872, 7.754, -11.972], [-0.03, 11.402, -11.576], [-2.24, 7.67, -11.535], [-0.017, 5.796, -11.488], [5.987, 7.324, -11.514], [-4.201, 5.779, -11.295], [-6.339, 7.278, -11.165], [4.197, 4.602, -9.502], [0.004, 4.503, -9.398], [0.002, 10.305, -9.36], [2.065, 8.864, -9.498], [-4.175, 4.337, -9.33], [-2.055, 3.059, -9.382], [2.168, 3.215, -9.346], [-2.151, 9.087, -9.278], [4.18, 5.8, -7.321], [-4.198, 5.782, -7.291], [0.035, 11.714, -7.296], [-0.012, 5.848, -7.271], [2.094, 7.376, -7.34], [-6.251, 7.416, -7.324], [6.291, 7.365, -7.309], [-2.124, 7.375, -7.306], [-4.176, 4.429, -5.22], [2.088, 8.96, -5.22], [0.0, 10.334, -5.22], [-2.088, 8.96, -5.22], [0.0, 4.429, -5.22], [-2.088, 3.055, -5.22], [4.176, 4.429, -5.22], [2.088, 3.055, -5.22], [-4.176, 5.803, -3.132], [2.088, 7.381, -3.132], [0.0, 11.708, -3.132], [-2.088, 7.381, -3.132], [0.0, 5.803, -3.132], [6.264, 7.381, -3.132], [4.176, 5.803, -3.132], [-6.264, 7.381, -3.132], [-4.176, 4.429, -1.044], [2.088, 8.96, -1.044], [0.0, 10.334, -1.044], [-2.088, 8.96, -1.044], [0.0, 4.429, -1.044], [-2.088, 3.055, -1.044], [4.176, 4.429, -1.044], [2.088, 3.055, -1.044], [-4.176, 5.803, 1.044], [2.088, 7.381, 1.044], [0.0, 11.708, 1.044], [-2.088, 7.381, 1.044], [0.0, 5.803, 1.044], [6.264, 7.381, 1.044], [4.176, 5.803, 1.044], [-6.264, 7.381, 1.044], [-4.176, 4.429, 3.132], [2.088, 8.96, 3.132], [0.0, 10.334, 3.132], [-2.088, 8.96, 3.132], [0.0, 4.429, 3.132], [-2.088, 3.055, 3.132], [4.176, 4.429, 3.132], [2.088, 3.055, 3.132], [-4.176, 5.803, 5.22], [2.088, 7.381, 5.22], [0.0, 11.708, 5.22], [-2.088, 7.381, 5.22], [0.0, 5.803, 5.22], [6.264, 7.381, 5.22], [4.176, 5.803, 5.22], [-6.264, 7.381, 5.22], [-0.01, 4.349, 7.238], [4.234, 4.443, 7.314], [-4.168, 4.454, 7.313], [-0.034, 10.392, 7.327], [2.162, 3.081, 7.286], [2.096, 9.012, 7.302], [-2.13, 3.024, 7.317], [-2.084, 8.946, 7.328], [-0.139, 5.855, 9.152], [2.111, 7.178, 9.202], [-0.229, 11.74, 9.426], [-6.272, 7.246, 9.386], [4.258, 5.651, 9.499], [-2.179, 7.442, 9.464], [-3.914, 5.369, 9.662], [6.009, 7.706, 9.642], [2.745, 8.722, 11.261], [-0.389, 4.482, 11.274], [0.067, 10.252, 11.332], [2.741, 2.685, 11.484], [-0.074, 1.772, 11.622], [-2.979, 3.635, 11.756], [-5.77, 5.57, 11.767], [4.202, 4.737, 11.876], [-1.714, 8.445, 11.973], [1.263, 6.675, 12.116], [6.082, 7.458, 13.278], [-3.642, 5.639, 13.386], [1.594, 4.256, 13.426], [0.47, 11.537, 13.478], [-1.113, 6.15, 13.529], [1.886, 1.639, 13.552], [3.304, 9.557, 13.577], [-0.914, 3.521, 13.601], [0.759, 8.919, 13.578], [3.561, 6.951, 13.589], [-3.92, 8.192, 13.619], [6.318, 4.893, 13.628], [3.927, 4.6, 14.668], [1.204, 6.553, 14.714], [-1.562, 8.484, 14.71], [-5.744, 5.601, 15.251], [-0.211, 1.61, 15.273], [-2.978, 3.6, 15.233], [-0.206, 10.488, 15.943], [5.37, 6.548, 15.904], [2.586, 8.512, 15.961], [2.588, 2.637, 15.961], [-0.19, 4.596, 15.95], [-2.977, 6.549, 15.942], [-2.996, 9.5, 16.669], [2.584, 5.561, 16.69], [-0.197, 7.526, 16.695], [-7.152, 6.55, 17.212], [-1.601, 2.615, 17.205], [-4.369, 4.586, 17.203], [3.284, 3.6, 18.446], [0.496, 5.565, 18.426], [-2.288, 7.535, 18.44], [-4.792, 6.941, 18.45], [0.77, 3.003, 18.439], [-2.013, 4.972, 18.439], [-0.896, 9.504, 18.431], [4.682, 5.573, 18.432], [1.888, 7.535, 18.426], [1.616, 10.097, 18.442], [7.185, 6.166, 18.45], [4.396, 8.135, 18.443], [-7.155, 6.551, 19.682], [-1.592, 2.619, 19.68], [-4.377, 4.588, 19.681]]}, "structure_relaxed_in_r2scan": {"lattice_angstrom": [[8.351, 5.905, 0.0], [-8.351, 5.905, 0.0], [2.143, -2.901, 37.122]], "species": ["Nb", "Nb", "Nb", "Nb", "Nb", "Nb", "Nb", "Nb", "Nb", "Nb", "Nb", "Nb", "Ga", "Ga", "Ga", "Nb", "Nb", "Nb", "Nb", "Nb", "Ga", "Nb", "Ga", "Ga", "Ga", "Ga", "Ga", "Ga", "Sb", "Ga", "Sb", "Ga", "Sb", "Ga", "Sb", "As", "As", "As", "Ga", "As", "Ga", "Ga", "Ga", "Ga", "Ga", "Ga", "Ga", "Sb", "Sb", "Sb", "Sb", "As", "Ga", "As", "Ga", "As", "Ga", "As", "Ga", "Ga", "Sb", "Ga", "Sb", "Ga", "Sb", "Ga", "Sb", "As", "Ga", "As", "Ga", "As", "Ga", "As", "Ga", "Ga", "Sb", "Ga", "Sb", "Ga", "Sb", "Ga", "Sb", "As", "Ga", "As", "Ga", "As", "Ga", "As", "Ga", "Ga", "Sb", "Ga", "Sb", "Ga", "Sb", "Ga", "Sb", "As", "As", "As", "As", "Ga", "Ga", "Ga", "Ga", "Ga", "Sb", "Ga", "Sb", "Ga", "Sb", "Ga", "Sb", "Ga", "As", "Ga", "Ga", "Nb", "Nb", "Nb", "Ga", "Ga", "Ga", "Ga", "Ga", "Nb", "Ga", "Nb", "Ga", "Ga", "Ga", "Nb", "Nb", "Nb", "Nb", "Ga", "Ga", "Ga", "Nb", "Nb", "Nb", "Nb", "Nb", "Nb", "Nb", "Nb", "Nb", "Nb", "Nb", "Nb", "Ga", "Ga", "Ga", "Ga", "Ga", "Ga", "Nb", "Nb", "Nb", "Ga", "Ga", "Ga", "Nb", "Nb", "Nb", "Ga", "Ga", "Ga"], "cartesian_positions_angstrom": [[0.439, 8.477, -16.977], [3.223, 6.496, -16.962], [-2.349, 10.423, -16.95], [0.42, 11.404, -16.239], [-2.323, 7.503, -16.246], [5.995, 7.474, -16.209], [0.451, 5.524, -16.198], [3.212, 3.545, -16.192], [3.22, 9.47, -16.174], [-2.341, 4.528, -15.479], [-5.145, 6.513, -15.514], [0.442, 2.566, -15.471], [1.824, 7.498, -15.031], [4.601, 5.511, -15.004], [-0.92, 9.447, -14.946], [-3.256, 9.075, -13.952], [1.426, 9.812, -13.926], [6.922, 5.864, -13.879], [2.284, 5.255, -13.82], [-0.491, 7.126, -13.83], [-3.094, 6.47, -13.838], [4.136, 7.743, -13.779], [-7.224, 6.516, -13.791], [-1.66, 2.593, -13.761], [-0.228, 4.506, -13.693], [-4.384, 4.48, -13.552], [2.528, 2.596, -13.564], [4.543, 5.117, -12.197], [1.853, 7.725, -11.978], [-0.037, 11.502, -11.532], [-2.256, 7.617, -11.534], [-0.069, 5.78, -11.479], [5.98, 7.351, -11.499], [-4.227, 5.72, -11.308], [-6.328, 7.304, -11.181], [4.194, 4.605, -9.518], [0.011, 4.496, -9.382], [-0.012, 10.295, -9.366], [2.057, 8.862, -9.494], [-4.187, 4.328, -9.305], [-2.054, 3.07, -9.37], [2.168, 3.211, -9.344], [-2.165, 9.076, -9.289], [4.184, 5.799, -7.328], [-4.209, 5.783, -7.286], [0.029, 11.71, -7.299], [-0.016, 5.839, -7.27], [2.089, 7.371, -7.334], [-6.259, 7.419, -7.32], [6.288, 7.367, -7.306], [-2.128, 7.368, -7.312], [-4.176, 4.429, -5.22], [2.088, 8.96, -5.22], [0.0, 10.334, -5.22], [-2.088, 8.96, -5.22], [0.0, 4.429, -5.22], [-2.088, 3.055, -5.22], [4.176, 4.429, -5.22], [2.088, 3.055, -5.22], [-4.176, 5.803, -3.132], [2.088, 7.381, -3.132], [0.0, 11.708, -3.132], [-2.088, 7.381, -3.132], [0.0, 5.803, -3.132], [6.264, 7.381, -3.132], [4.176, 5.803, -3.132], [-6.264, 7.381, -3.132], [-4.176, 4.429, -1.044], [2.088, 8.96, -1.044], [0.0, 10.334, -1.044], [-2.088, 8.96, -1.044], [0.0, 4.429, -1.044], [-2.088, 3.055, -1.044], [4.176, 4.429, -1.044], [2.088, 3.055, -1.044], [-4.176, 5.803, 1.044], [2.088, 7.381, 1.044], [0.0, 11.708, 1.044], [-2.088, 7.381, 1.044], [0.0, 5.803, 1.044], [6.264, 7.381, 1.044], [4.176, 5.803, 1.044], [-6.264, 7.381, 1.044], [-4.176, 4.429, 3.132], [2.088, 8.96, 3.132], [0.0, 10.334, 3.132], [-2.088, 8.96, 3.132], [0.0, 4.429, 3.132], [-2.088, 3.055, 3.132], [4.176, 4.429, 3.132], [2.088, 3.055, 3.132], [-4.176, 5.803, 5.22], [2.088, 7.381, 5.22], [0.0, 11.708, 5.22], [-2.088, 7.381, 5.22], [0.0, 5.803, 5.22], [6.264, 7.381, 5.22], [4.176, 5.803, 5.22], [-6.264, 7.381, 5.22], [-0.007, 4.353, 7.236], [4.233, 4.444, 7.304], [-4.151, 4.462, 7.311], [-0.027, 10.391, 7.327], [2.16, 3.084, 7.294], [2.106, 9.012, 7.311], [-2.12, 3.014, 7.328], [-2.078, 8.952, 7.324], [-0.114, 5.872, 9.151], [2.143, 7.188, 9.223], [-0.216, 11.789, 9.403], [-6.219, 7.212, 9.368], [4.267, 5.614, 9.523], [-2.152, 7.469, 9.472], [-3.848, 5.351, 9.67], [5.998, 7.704, 9.65], [2.756, 8.68, 11.305], [-0.415, 4.53, 11.268], [-0.006, 10.318, 11.343], [2.726, 2.645, 11.466], [-0.102, 1.832, 11.63], [-2.986, 3.635, 11.757], [-5.764, 5.517, 11.774], [4.158, 4.708, 11.878], [-1.694, 8.424, 11.956], [1.254, 6.665, 12.126], [6.09, 7.456, 13.307], [-3.668, 5.637, 13.405], [1.574, 4.243, 13.401], [0.446, 11.554, 13.472], [-1.143, 6.148, 13.527], [1.894, 1.631, 13.542], [3.306, 9.558, 13.594], [-0.922, 3.537, 13.61], [0.789, 8.934, 13.558], [3.568, 6.953, 13.585], [-3.907, 8.196, 13.622], [6.296, 4.888, 13.597], [3.909, 4.602, 14.664], [1.194, 6.548, 14.702], [-1.545, 8.485, 14.695], [-5.756, 5.602, 15.238], [-0.214, 1.627, 15.266], [-2.981, 3.596, 15.231], [-0.216, 10.488, 15.927], [5.362, 6.55, 15.903], [2.574, 8.509, 15.952], [2.591, 2.635, 15.95], [-0.185, 4.595, 15.953], [-2.975, 6.555, 15.939], [-2.995, 9.5, 16.642], [2.574, 5.56, 16.686], [-0.196, 7.528, 16.685], [-7.16, 6.551, 17.209], [-1.602, 2.617, 17.207], [-4.378, 4.585, 17.194], [3.283, 3.592, 18.425], [0.487, 5.561, 18.415], [-2.296, 7.531, 18.42], [-4.797, 6.942, 18.45], [0.773, 3.006, 18.45], [-2.017, 4.974, 18.442], [-0.899, 9.512, 18.411], [4.682, 5.577, 18.416], [1.886, 7.544, 18.415], [1.608, 10.098, 18.438], [7.177, 6.166, 18.453], [4.392, 8.133, 18.434], [-7.155, 6.548, 19.686], [-1.594, 2.616, 19.677], [-4.39, 4.587, 19.668]]}}, {"contact_face": "(100)", "contact_strains_percent": [4.7, -2.9], "area_angstrom2": 74.0, "formula": "As17Ga58Nb32Sb18", "electron_barrier_eV": 0.15, "hole_barrier_eV": 0.26, "interface_energy_J_per_m2": 1.14, "k_mesh": [4, 4, 1], "largest_force_eV_per_angstrom": 0.119, "relaxation_settled": true, "thickest_mixed_layer_angstrom": 0.0, "contact_atoms": 54, "contact_atoms_over_3.6_angstrom_from_the_semiconductors": 31, "structure_from_the_learned_potential": {"lattice_angstrom": [[4.176, 5.905, 0.0], [-8.351, 5.905, 0.0], [-2.744, 1.618, 37.147]], "species": ["Nb", "Nb", "Nb", "Ga", "Ga", "Ga", "Nb", "Nb", "Nb", "Nb", "Nb", "Ga", "Ga", "Ga", "Sb", "Ga", "Sb", "Ga", "Sb", "As", "As", "Ga", "Ga", "As", "Ga", "Ga", "Ga", "Ga", "Sb", "Sb", "Sb", "As", "Ga", "As", "Ga", "As", "Ga", "Ga", "Sb", "Ga", "Sb", "Ga", "Sb", "As", "Ga", "As", "Ga", "As", "Ga", "Ga", "Sb", "Ga", "Sb", "Ga", "Sb", "As", "Ga", "As", "Ga", "As", "Ga", "Ga", "Sb", "Ga", "Sb", "Ga", "Sb", "As", "As", "As", "Ga", "Ga", "Ga", "Ga", "Ga", "Sb", "Ga", "Sb", "Sb", "As", "Ga", "Ga", "Ga", "Ga", "As", "Ga", "Nb", "Nb", "Nb", "Nb", "Nb", "Nb", "Ga", "Ga", "Ga", "Nb", "Nb", "Nb", "Ga", "Ga", "Ga", "Nb", "Nb", "Nb", "Nb", "Nb", "Nb", "Ga", "Ga", "Ga", "Nb", "Nb", "Nb", "Ga", "Ga", "Ga", "Nb", "Nb", "Nb", "Nb", "Nb", "Nb", "Ga", "Ga", "Ga"], "cartesian_positions_angstrom": [[-4.944, 10.111, -15.398], [0.653, 6.211, -15.306], [-2.132, 8.154, -15.244], [-1.928, 2.513, -14.583], [-7.367, 6.176, -14.436], [-5.004, 4.543, -14.295], [-4.772, 7.346, -14.061], [0.786, 3.253, -14.071], [-2.06, 5.358, -14.021], [2.737, 6.161, -13.358], [-0.017, 8.081, -13.303], [-4.912, 9.635, -12.784], [0.233, 5.397, -12.645], [-1.395, 3.306, -12.248], [-2.586, 7.73, -12.214], [-3.772, 4.949, -11.958], [-6.661, 7.498, -11.815], [-4.381, 11.55, -11.091], [1.478, 7.189, -10.945], [0.032, 4.642, -9.5], [-4.227, 4.477, -9.511], [-2.092, 8.877, -9.564], [-6.403, 8.966, -9.486], [-4.205, 10.196, -9.153], [-2.02, 3.303, -9.256], [0.034, 5.784, -7.304], [-4.203, 5.834, -7.341], [-4.172, 11.736, -7.218], [-2.06, 7.361, -7.384], [-6.291, 7.407, -7.359], [2.099, 7.422, -7.292], [-4.176, 4.429, -5.22], [-2.088, 8.96, -5.22], [-4.176, 10.334, -5.22], [2.088, 3.055, -5.22], [0.0, 4.429, -5.22], [-2.088, 3.055, -5.22], [-4.176, 5.803, -3.132], [-2.088, 7.381, -3.132], [-4.176, 11.708, -3.132], [-6.264, 7.381, -3.132], [0.0, 5.803, -3.132], [2.088, 7.381, -3.132], [-4.176, 4.429, -1.044], [-2.088, 8.96, -1.044], [-4.176, 10.334, -1.044], [2.088, 3.055, -1.044], [0.0, 4.429, -1.044], [-2.088, 3.055, -1.044], [-4.176, 5.803, 1.044], [-2.088, 7.381, 1.044], [-4.176, 11.708, 1.044], [-6.264, 7.381, 1.044], [0.0, 5.803, 1.044], [2.088, 7.381, 1.044], [-4.176, 4.429, 3.132], [-2.088, 8.96, 3.132], [-4.176, 10.334, 3.132], [2.088, 3.055, 3.132], [0.0, 4.429, 3.132], [-2.088, 3.055, 3.132], [-4.176, 5.803, 5.22], [-2.088, 7.381, 5.22], [-4.176, 11.708, 5.22], [-6.264, 7.381, 5.22], [0.0, 5.803, 5.22], [2.088, 7.381, 5.22], [-4.202, 10.284, 7.29], [-0.007, 4.434, 7.221], [-4.153, 4.449, 7.316], [-2.088, 3.089, 7.268], [-6.288, 8.932, 7.358], [-2.082, 8.979, 7.341], [-4.186, 11.585, 9.391], [-0.052, 6.056, 9.05], [2.174, 7.431, 9.375], [-4.044, 5.659, 9.495], [-6.193, 7.2, 9.446], [-2.145, 7.556, 9.603], [0.122, 4.597, 10.983], [-1.636, 2.881, 11.713], [-3.995, 4.64, 11.732], [-7.199, 7.305, 11.872], [-1.438, 8.464, 12.178], [-4.338, 10.559, 12.036], [1.142, 6.613, 12.314], [-4.047, 8.051, 12.852], [-1.344, 5.821, 12.914], [1.594, 4.042, 13.006], [-2.206, 10.624, 13.678], [3.447, 6.727, 13.712], [-3.463, 2.863, 13.777], [-3.714, 5.672, 14.085], [-6.308, 7.56, 14.172], [-0.784, 3.613, 14.202], [-2.08, 7.831, 14.882], [-4.778, 9.797, 14.933], [0.716, 5.851, 14.956], [-7.457, 6.072, 15.787], [-1.883, 2.118, 15.82], [-4.721, 4.122, 15.773], [-4.85, 6.803, 16.296], [0.73, 2.865, 16.27], [-2.106, 4.841, 16.221], [-2.753, 9.79, 17.141], [2.828, 5.844, 17.147], [0.028, 7.84, 17.124], [-5.367, 9.037, 17.555], [0.178, 5.098, 17.539], [-2.573, 7.074, 17.537], [-6.934, 6.822, 18.418], [-1.364, 2.892, 18.402], [-4.16, 4.861, 18.396], [-4.321, 10.492, 19.262], [1.242, 6.594, 19.207], [-1.534, 8.57, 19.25], [-4.172, 7.794, 19.666], [1.408, 3.859, 19.672], [-1.378, 5.816, 19.649], [-6.266, 4.887, 20.582], [-0.65, 0.921, 20.476], [-3.421, 2.896, 20.543], [-6.413, 7.569, 21.056], [-0.836, 3.607, 21.015], [-3.61, 5.632, 21.009]]}, "structure_relaxed_in_r2scan": {"lattice_angstrom": [[4.176, 5.905, 0.0], [-8.351, 5.905, 0.0], [-2.432, 1.939, 36.969]], "species": ["Nb", "Nb", "Nb", "Ga", "Ga", "Ga", "Nb", "Nb", "Nb", "Nb", "Nb", "Ga", "Ga", "Ga", "Sb", "Ga", "Sb", "Ga", "Sb", "As", "As", "Ga", "Ga", "As", "Ga", "Ga", "Ga", "Ga", "Sb", "Sb", "Sb", "As", "Ga", "As", "Ga", "As", "Ga", "Ga", "Sb", "Ga", "Sb", "Ga", "Sb", "As", "Ga", "As", "Ga", "As", "Ga", "Ga", "Sb", "Ga", "Sb", "Ga", "Sb", "As", "Ga", "As", "Ga", "As", "Ga", "Ga", "Sb", "Ga", "Sb", "Ga", "Sb", "As", "As", "As", "Ga", "Ga", "Ga", "Ga", "Ga", "Sb", "Ga", "Sb", "Sb", "As", "Ga", "Ga", "Ga", "Ga", "As", "Ga", "Nb", "Nb", "Nb", "Nb", "Nb", "Nb", "Ga", "Ga", "Ga", "Nb", "Nb", "Nb", "Ga", "Ga", "Ga", "Nb", "Nb", "Nb", "Nb", "Nb", "Nb", "Ga", "Ga", "Ga", "Nb", "Nb", "Nb", "Ga", "Ga", "Ga", "Nb", "Nb", "Nb", "Nb", "Nb", "Nb", "Ga", "Ga", "Ga"], "cartesian_positions_angstrom": [[-5.132, 9.999, -15.273], [0.472, 6.104, -15.204], [-2.314, 8.021, -15.143], [-2.091, 2.434, -14.426], [-7.554, 6.063, -14.32], [-5.186, 4.402, -14.224], [-4.954, 7.208, -13.984], [0.582, 3.148, -14.049], [-2.219, 5.246, -13.987], [2.541, 6.06, -13.232], [-0.199, 7.94, -13.203], [-5.167, 9.492, -12.659], [0.048, 5.225, -12.563], [-1.624, 3.197, -12.059], [-2.787, 7.584, -12.173], [-3.964, 4.776, -11.95], [-6.922, 7.379, -11.772], [-4.692, 11.436, -10.962], [1.131, 6.884, -10.741], [0.06, 4.622, -9.338], [-4.307, 4.417, -9.501], [-2.141, 8.798, -9.56], [-6.437, 8.894, -9.452], [-4.235, 10.11, -9.069], [-2.06, 3.29, -9.495], [0.091, 5.855, -7.229], [-4.204, 5.78, -7.349], [-4.195, 11.731, -7.209], [-2.078, 7.325, -7.358], [-6.284, 7.359, -7.328], [2.149, 7.51, -7.375], [-4.176, 4.429, -5.22], [-2.088, 8.96, -5.22], [-4.176, 10.334, -5.22], [2.088, 3.055, -5.22], [0.0, 4.429, -5.22], [-2.088, 3.055, -5.22], [-4.176, 5.803, -3.132], [-2.088, 7.381, -3.132], [-4.176, 11.708, -3.132], [-6.264, 7.381, -3.132], [0.0, 5.803, -3.132], [2.088, 7.381, -3.132], [-4.176, 4.429, -1.044], [-2.088, 8.96, -1.044], [-4.176, 10.334, -1.044], [2.088, 3.055, -1.044], [0.0, 4.429, -1.044], [-2.088, 3.055, -1.044], [-4.176, 5.803, 1.044], [-2.088, 7.381, 1.044], [-4.176, 11.708, 1.044], [-6.264, 7.381, 1.044], [0.0, 5.803, 1.044], [2.088, 7.381, 1.044], [-4.176, 4.429, 3.132], [-2.088, 8.96, 3.132], [-4.176, 10.334, 3.132], [2.088, 3.055, 3.132], [0.0, 4.429, 3.132], [-2.088, 3.055, 3.132], [-4.176, 5.803, 5.22], [-2.088, 7.381, 5.22], [-4.176, 11.708, 5.22], [-6.264, 7.381, 5.22], [0.0, 5.803, 5.22], [2.088, 7.381, 5.22], [-4.21, 10.274, 7.273], [-0.03, 4.392, 7.182], [-4.158, 4.477, 7.324], [-2.125, 3.075, 7.277], [-6.297, 8.932, 7.334], [-2.07, 8.986, 7.37], [-4.186, 11.572, 9.37], [-0.038, 5.981, 9.021], [2.136, 7.391, 9.357], [-4.112, 5.771, 9.489], [-6.272, 7.264, 9.369], [-2.095, 7.538, 9.656], [0.187, 4.542, 10.965], [-1.621, 3.016, 11.59], [-3.921, 4.739, 11.687], [-7.288, 7.86, 11.68], [-1.282, 8.606, 12.121], [-4.23, 10.806, 11.842], [1.214, 6.826, 12.217], [-3.918, 8.374, 12.826], [-1.249, 5.983, 12.807], [1.786, 4.324, 13.011], [-2.178, 10.757, 13.641], [3.587, 6.88, 13.596], [-3.32, 3.062, 13.728], [-3.66, 5.894, 13.96], [-6.212, 7.713, 14.008], [-0.649, 3.79, 14.087], [-1.95, 7.993, 14.825], [-4.687, 9.97, 14.949], [0.83, 6.079, 14.916], [-7.368, 6.293, 15.732], [-1.727, 2.297, 15.747], [-4.613, 4.318, 15.694], [-4.755, 6.99, 16.218], [0.877, 3.095, 16.184], [-1.997, 5.021, 16.113], [-2.652, 9.962, 17.038], [2.927, 6.031, 17.112], [0.149, 8.028, 17.023], [-5.257, 9.217, 17.52], [0.273, 5.295, 17.474], [-2.456, 7.25, 17.458], [-6.818, 7.025, 18.335], [-1.225, 3.086, 18.327], [-4.032, 5.055, 18.31], [-4.171, 10.701, 19.203], [1.348, 6.822, 19.153], [-1.395, 8.784, 19.177], [-4.028, 8.009, 19.597], [1.554, 4.096, 19.613], [-1.261, 6.029, 19.59], [-6.121, 5.098, 20.534], [-0.545, 1.114, 20.429], [-3.287, 3.127, 20.506], [-6.307, 7.769, 20.942], [-0.694, 3.794, 20.915], [-3.488, 5.838, 20.907]]}}], "notes_on_the_results": {"notes": ["at electron barriers under 0.19 eV the Fermi level is inside r²SCAN's own conduction band, whose electrons may hold the barrier up", "the search could add or remove atoms at the chemical potentials given, as if from a reservoir, and the interface energy includes what that gained; had the two crystals been their only source, with pure elements left over or the alloy's proportions shifted, the same cells would give 1.09 J/m², or less if those elements reacted in turn"]}, "run_times": ["structure search with the learned potential PET-MAD, 4 runs (125 to 181 atoms): 764 to 956 s each on 16 vCPUs (AMD EPYC).", "r²SCAN relaxation in our DFT code, 3 runs (125 to 170 atoms): 225 to 509 s each on 16 vCPUs (AMD EPYC, Intel Xeon).", "r²SCAN single point in our DFT code (146 atoms): 601 s on 60 vCPUs (Intel Xeon).", "r²SCAN single point in our DFT code (170 atoms): 320 s on 60 vCPUs (Intel Xeon).", "r²SCAN single point in our DFT code (125 atoms): 199 s on 16 vCPUs (AMD EPYC)."]}